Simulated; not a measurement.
{"formula": "CuMn2O6", "space_group": "P-31m", "property": "magnetic ground state among collinear orders", "method": {"name": "r²SCAN+U (U = 1.7 eV on Mn)", "program": "dft", "known_error": "On oxides and halides with a U in our tests, it told rightly whether a magnet has a net moment or is an antiferromagnet in 158 of 184, missed measured ordered moments by 0.3 μB on average, and gave an order to 10 of 11 that really have none. Its competing phases and elements may have used any of our builds. Put on one zero, their energies agreed within 0.13 meV per atom in nine of ten, but about one magnetic run in fifty ended in another state."}, "notes": ["The moments are spins alone, and a site's is that within a sphere whose radius is about 0.4 of its atom's shortest bond.", "The polarisation is averaged over about 0.1 eV.", "r²SCAN binds monovalent Cu in oxides too weakly against divalent Cu and the metal, by about 0.1 eV for each Cu atom in our test against measurement. So it makes Cu₂O unstable against CuO and Cu, though the real one is stable."], "caution": "Some of these results are doubtful; see the notes after them.", "structure": {"cell": {"a": 4.825, "c": 4.176}, "sites": [["Cu", "1a", 0, 0, 0], ["Mn", "2d", "1/3", "2/3", 0.5], ["O", "6k", 0.3518, 0, 0.2552]], "relaxed_in": "r²SCAN+U (U = 1.7 eV on Mn)", "starting_structure": "a calculated one, made by putting other elements into a structure from the Materials Project or the Crystallography Open Database and relaxing it with the learned potential PET-OMat"}, "values": {"magnetic_order": "ferrimagnetic", "kind_of_order_is_decided_in_this_method": true, "net_moment_μB_per_formula_unit": 3.0, "magnetisation_T": 0.42, "site_moments_μB": {"Cu": -0.97, "Mn": 2.52, "O": -0.29}, "spin_polarisation_at_fermi_level_percent": 100, "whole_band_gap_of_the_insulating_spin_eV": 3.04, "list_of_orders": [{"order": "the ground state's order (spins opposed in none of the Mn–Mn pairs at 2.79 Å, all of the Cu–Mn pairs at 3.48 Å and none of the Cu–Cu pairs at 4.18 Å)", "energy_meV_per_magnetic_atom": 0}, {"order": "spins opposed in all of the Mn–Mn pairs at 2.79 Å, half of the Cu–Mn pairs at 3.48 Å and none of the Cu–Cu pairs at 4.18 Å", "energy_meV_per_magnetic_atom": 77}, {"order": "spins opposed in 2/3 of the Mn–Mn pairs at 2.79 Å, 2/3 of the Cu–Mn pairs at 3.48 Å and none of the Cu–Cu pairs at 4.18 Å", "energy_meV_per_magnetic_atom": 99}]}, "ground_state": {"method": "r²SCAN+U", "program": "dft", "energy_above_hull_meV_per_atom": 123}, "notes_on_the_results": {"notes": ["By their coarse meshes of k-points, the list's energies can be several meV off.", "Spins are parallel out to 2.79 Å, and opposed in all of the Cu–Mn pairs at 3.48 Å and in none of the Cu–Cu pairs at 4.18 Å.", "This is the lowest state found from 16 collinear starts. The list's distances and energies, per Cu or Mn atom, are from rougher runs with fewer k-points, on the structure relaxed from parallel spins. Some spins of a parallel start turned over by themselves, so there is no relaxed parallel state to compare with. The list leaves out further states, from +113 up.", "The electrons with a U may settle in several states, and this is the lowest that a search found in this cell.", "It is a half-metal, with its gap in the minority spin.", "The crystal comes out as a metal with its U, which suits insulators: a U favours moments, and an order of charges or orbitals that would open a gap can be missed."]}}